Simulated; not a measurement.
{"series": "Guests making the same hops into vacancies of amorphous TiB₂, in which only the guest changes", "guest": "Al", "host": "amorphous TiB₂", "what": "One Al atom on a site of Ti, hopping into a vacancy of that site's element beside it. A real glass needn't diffuse by vacancies, which can close up, above all when it's warm.", "method": "Plane-wave PAW DFT in our DFT code, in neutral cells at the host's own lattice, with a Gaussian smearing of 0.1 eV and no vibrational terms. r²SCAN relaxed the atoms to about 0.025 eV/Å, and ran climbing-image elastic bands to 0.06, at the one k-point (¼, ¼, ¼) and without the program's default test that a top has only one unstable direction. Its energies are single points with a search for lower electronic states, on a shifted 2×2×2 mesh, with a smooth cutoff centred on 510 eV, and are extrapolated to no smearing. PBEsol and RPBE have the same structures, scaled to the host's volume in that functional, with no relaxation or search of their own, so a very low barrier can come out negative. They start from r²SCAN's state, or for a foreign guest from V to Ni afresh, with a moment on it.", "search": "The learned potential PET-MAD-S 1.6 tried 24 random vacancies, each with up to three of its nearest like atoms. 24 stayed open at both ends of a hop with a barrier, and each took its easiest such hop. r²SCAN ran 12 of them for the host's own atom, and these are among those that it confirmed. So they aren't a fair sample of all its sites, and probably favour that atom over a guest. A guest starts from that atom's band. The potential also relaxed three bowed paths for it, and r²SCAN ran the lowest that went another way, if that was about as low. Other neighbours' hops, and the vacancy's way back round the guest, weren't tried.", "definitions": "The substitution energy is that of exchanging a host atom for the guest, with both elements as reservoirs. It and the binding count from any lower state to which the host relaxed once its atom was put back (host_settled_by_eV). A vacancy's formation energy is against its own element too. The binding is positive where the guest makes the vacancy cheaper to form. The barrier is the path's top over its start. The activation over the host's own atom is the guest's barrier, less that atom's on the same hop and less the binding. An element's reference is its crystal, relaxed in each functional: face-centred cubic Al; hexagonal close-packed Ti. A rate is (kT/h) exp(−barrier/kT), with that prefactor assumed, for a guest that is already at the start. It ignores the hop back, and so is no rate of diffusion. Neighbours lie within 0.45 Å of the sum of the two covalent radii. Charges and volumes are Bader's, and are null where the program warned of unstable basins at or beside the guest, and for Be, whose charges proved erratic. Moments are Hirshfeld's, and in a host that is otherwise no magnet a small one on the cell alone may be an artefact. atoms_near lists those within 3.6 Å of the guest, by their x, y and z from it in Å. band is at the one k-point, and gives each image's distance of the guest from its start in Å, and its energy in eV. Of the other bands, an unfinished one was usually stopped as too high, so its top is no saddle, and one to no well ends under 0.05 eV below its top. band's_warnings are the program's own codes. estimated_change_at_a_relaxed_volume_eV comes from the pressures and the bulk modulus, and isn't included in any value.", "lab_check": "This sort of host hasn't been checked. In metallic glasses, changes between guests in the main method's mean activation over the host's own atom missed those in measured activation energies of diffusion by 105% of their size.", "known_errors": "Sites differ, and one guest's barriers in one host scatter by a median 60% of their mean. A missed path leaves a barrier too high. Twice as many bowed paths from another seed moved 48 barriers by a mean of 0.000 eV (0.0% of their mean size). Going from the one k-point to the mesh moved 1309 barriers of voids and vacancies by a mean of 0.05 eV (5% of their mean size), and a 3×3×3 mesh then moved 16 voids' barriers by a mean of 0.02 eV (1% of their mean size). VASP's r²SCAN, on the same structures, differed from 23 barriers by a mean of 0.005 eV (0.5% of their mean size). The test of a top's order left 13 voids' barriers unchanged, 12 of them in metallic glasses. Three more, in trial cells of nitrides, gave no comparison, as the repeat found a lower start. No larger cell was tried.", "the_host": {"cells": "3 periodic cells with no surface, chosen from four or five for a low energy and no strong Bragg peak, though so small a cell can be partly ordered or demixed. Learned potentials quenched them from the melt (NEP89, under 1 GPa, at about 100 and 500 K/ps). The learned PET-MAD-S 1.6 annealed each briefly and kept whichever of 450 or more local disturbances, swaps of unlike atoms among them, lowered it, and r²SCAN relaxed it to about zero stress. Such a glass can still settle further, and a deposited film can be more porous, less pure or crystalline.", "atoms_in_a_cell": {"B": 80, "Ti": 40}, "in_r²SCAN_without_spin": {"density_g_cm3": 4.17, "one_cell's_rough_bulk_modulus_GPa": 210, "states_at_the_Fermi_level_per_eV_and_atom": 0.28, "mean_Bader_charges_e": {"B": -0.72, "Ti": 1.43}}}, "over_the_hops": {"on_Ti_sites": {"substitution_energy_eV": {"count": 4, "mean": {"r²SCAN": 2.01, "PBEsol": 1.96, "RPBE": 1.87}, "r²SCAN's_range": [1.86, 2.17], "r²SCAN's_standard_error": 0.07, "methods'_agreement_beyond_0.05_eV": {"on_each_member's_sign": {"agree": 4, "disagree": 0}, "on_each_pair's_order": {"agree": 6, "disagree": 0}}}, "binding_to_the_vacancy_eV": {"count": 4, "mean": {"PBEsol": 0.14}, "r²SCAN's_range": [-0.07], "r²SCAN's_standard_error": 0.1, "methods'_agreement_beyond_0.05_eV": {"on_each_member's_sign": {"agree": 3, "disagree": 0, "too_close_to_tell": 1}, "on_each_pair's_order": {"agree": 5, "disagree": 0, "too_close_to_tell": 1}}}, "barrier_eV": {"count": 4, "mean": {"r²SCAN": 0.8, "PBEsol": 0.86, "RPBE": 0.81}, "r²SCAN's_range": [0.52, 1.24], "r²SCAN's_standard_error": 0.16, "methods'_agreement_beyond_0.05_eV": {"on_each_member's_sign": {"agree": 4, "disagree": 0}, "on_each_pair's_order": {"agree": 3, "disagree": 2, "too_close_to_tell": 1}}}, "activation_over_the_host's_own_atom_eV": {"count": 4, "mean": {"r²SCAN": -1.02, "PBEsol": -1.02, "RPBE": -0.97}, "r²SCAN's_range": [-1.54, -0.46], "r²SCAN's_standard_error": 0.25, "methods'_agreement_beyond_0.05_eV": {"on_each_member's_sign": {"agree": 4, "disagree": 0}, "on_each_pair's_order": {"agree": 6, "disagree": 0}}}}}, "hops": [{"hop": 1, "cell": 2, "between_sites_of": "Ti", "doubts": ["Some of these results are doubtful; see the notes after them."], "barrier_eV": {"PBEsol": 0.67, "RPBE": 0.81}, "end_over_start_eV": {"PBEsol": 0.67, "RPBE": 0.8}, "substitution_energy_eV": {"r²SCAN": 2.17, "PBEsol": 2.16, "RPBE": 2.0}, "binding_to_the_vacancy_eV": {"r²SCAN": -0.07, "PBEsol": -0.06, "RPBE": -0.08}, "activation_over_the_host's_own_atom_eV": {"PBEsol": -0.97, "RPBE": -0.74}, "barrier_of_the_host's_own_atom_eV": {"r²SCAN": 1.7, "PBEsol": 1.71, "RPBE": 1.64}, "vacancy's_formation_energy_with_no_guest_eV": {"r²SCAN": 2.41, "PBEsol": 2.81, "RPBE": 2.27}, "log10_of_the_hop's_rate_per_s": {"100 °C": {"r²SCAN": 1.1, "PBEsol": 3.8, "RPBE": 1.9, "spread": 2.7}, "400 °C": {"r²SCAN": 6.6, "PBEsol": 8.1, "RPBE": 7.1, "spread": 1.5}}, "in_r²SCAN": {"with_no_vacancy": {"distance_from_the_site_Å": 0.2, "neighbours": {"B": {"count": 6, "shortest_Å": 2.2, "mean_Å": 2.28}, "Ti": {"count": 6, "shortest_Å": 2.75, "mean_Å": 2.96}}, "charge_e": 2.04, "volume_Å³": 5.9, "moment_μB": 0.0, "cell's_moment_μB": 0.4}, "at_the_start": {"neighbours": {"B": {"count": 8, "shortest_Å": 2.17, "mean_Å": 2.31}, "Ti": {"count": 4, "shortest_Å": 2.77, "mean_Å": 2.97}}, "charge_e": 2.24, "volume_Å³": 5.1, "moment_μB": 0.0, "atoms_near": "B -1.14 1.24 -1.36; B 1.41 1.12 1.32; B 0.39 -2.16 0.54; B -0.54 -1.31 1.77; B -0.03 2.07 1.10; B 2.36 0.17 0.15; B -1.96 -0.38 -1.29; B 1.97 -1.48 -0.11; Ti -1.86 -2.05 0.05; B -1.52 2.36 0.00; Ti -0.15 0.49 2.89; Ti 0.76 -2.32 -1.88; Ti 1.83 -1.16 2.19; B 1.54 2.67 0.51; B 2.64 1.74 -0.72; Ti -0.43 -0.10 -3.32; Ti 0.91 2.31 -2.24; B -1.67 -1.84 -2.32; B -2.25 -1.67 2.23"}, "at_the_top": {"neighbours": {"B": {"count": 6, "shortest_Å": 2.18, "mean_Å": 2.27}, "Ti": {"count": 3, "shortest_Å": 2.65, "mean_Å": 2.77}}, "charge_e": 2.16, "volume_Å³": 5.6, "moment_μB": 0.0, "cell's_moment_μB": 0.3, "atoms_near": "B 0.92 -1.69 1.02; B -0.03 2.04 -0.81; B 1.47 1.65 0.38; B -0.06 0.81 -2.15; B -0.63 -0.83 -2.08; B -1.66 1.70 -0.08; Ti -0.43 -2.51 -0.72; B -2.24 -1.13 -1.10; B -0.80 -2.19 1.46; Ti 1.59 0.08 2.29; B -2.16 1.06 1.52; B -2.82 0.30 -0.23; Ti -0.24 2.34 1.64; B -2.23 -1.72 0.58; B 2.88 0.66 0.50; B 1.85 -2.55 -0.24; Ti -2.35 0.68 -2.51; B 0.41 -1.99 2.88; B -3.30 -0.26 1.28"}, "moving_most_across_the_top": "B, 5.3 Å from the guest", "at_the_end": {"neighbours": {"B": {"count": 6, "shortest_Å": 2.18, "mean_Å": 2.27}, "Ti": {"count": 3, "shortest_Å": 2.65, "mean_Å": 2.77}}, "charge_e": 2.15, "volume_Å³": 5.6, "moment_μB": 0.0, "cell's_moment_μB": 0.2}, "jump_Å": 1.72, "neighbours_left_behind": 6, "other_atoms_that_moved_over_1_Å": [], "band": [[0.0, 0.0], [0.5, 0.21], [1.0, 0.59], [1.6, 0.71], [1.7, 0.79], [1.7, 0.93], [1.7], [1.7, 1.0]], "moved_with_spin": false, "rise_in_the_cell's_pressure_from_start_to_top_GPa": -0.61, "estimated_change_at_a_relaxed_volume_eV": {"barrier": -0.03}}, "notes_on_the_results": {"doubts": ["The motion across the top is chiefly that of other atoms, so the barrier of the hopping atom's own step may differ.", "The end lies under 0.05 eV below the top, on the band or in the single points, so the guest may fall straight back."]}}, {"hop": 2, "cell": 2, "between_sites_of": "Ti", "doubts": ["Some of these results are doubtful; see the notes after them."], "barrier_eV": {"r²SCAN": 0.52, "PBEsol": 0.79, "RPBE": 0.61}, "end_over_start_eV": {"r²SCAN": 0.54, "PBEsol": 0.51, "RPBE": 0.58}, "substitution_energy_eV": {"r²SCAN": 2.07, "PBEsol": 1.98, "RPBE": 1.92}, "binding_to_the_vacancy_eV": {"PBEsol": 0.43}, "activation_over_the_host's_own_atom_eV": {"r²SCAN": -1.33, "PBEsol": -1.1, "RPBE": -1.24}, "barrier_of_the_host's_own_atom_eV": {"r²SCAN": 1.49, "PBEsol": 1.47, "RPBE": 1.5}, "vacancy's_formation_energy_with_no_guest_eV": {"r²SCAN": 3.32, "PBEsol": 3.61, "RPBE": 3.05}, "log10_of_the_hop's_rate_per_s": {"100 °C": {"r²SCAN": 5.9, "PBEsol": 2.2, "RPBE": 4.7, "spread": 3.7}, "400 °C": {"r²SCAN": 9.3, "PBEsol": 7.2, "RPBE": 8.6, "spread": 2.1}}, "in_r²SCAN": {"with_no_vacancy": {"distance_from_the_site_Å": 0.2, "neighbours": {"B": {"count": 6, "shortest_Å": 2.31, "mean_Å": 2.35}, "Ti": {"count": 6, "shortest_Å": 2.74, "mean_Å": 2.96}}, "charge_e": 1.98, "volume_Å³": 6.2, "moment_μB": 0.0, "cell's_moment_μB": 0.3}, "at_the_start": {"neighbours": {"B": {"count": 4, "shortest_Å": 2.31, "mean_Å": 2.34}, "Ti": {"count": 5, "shortest_Å": 2.71, "mean_Å": 2.88}}, "charge_e": 1.63, "volume_Å³": 8.4, "moment_μB": 0.0, "cell's_moment_μB": 0.2}, "at_the_top": {"neighbours": {"B": {"count": 4, "shortest_Å": 2.07, "mean_Å": 2.18}, "Ti": {"count": 3, "shortest_Å": 2.63, "mean_Å": 2.81}}, "charge_e": 1.52, "volume_Å³": 9.7, "moment_μB": 0.0}, "moving_most_across_the_top": "the guest", "at_the_end": {"neighbours": {"B": {"count": 6, "shortest_Å": 2.11, "mean_Å": 2.29}, "Ti": {"count": 3, "shortest_Å": 2.9, "mean_Å": 3.09}}, "charge_e": 2.17, "volume_Å³": 6.5, "moment_μB": 0.0}, "jump_Å": 3.21, "neighbours_left_behind": 6, "other_atoms_that_moved_over_1_Å": [], "band": [[0.0, 0.0], [0.4, 0.16], [0.8, 0.35], [1.3, 0.46], [1.7, 0.52], [1.9, 0.42], [2.2, 0.4], [2.2, 0.39], [2.3, 0.45], [2.9, 0.51], [3.2, 0.5]], "band's_warnings": ["neb_end_point"], "other_bands'_tops_eV": ["0.60"], "moved_with_spin": false, "rise_in_the_cell's_pressure_from_start_to_top_GPa": 0.92, "estimated_change_at_a_relaxed_volume_eV": {"barrier": -0.01}}, "notes_on_the_results": {"doubts": ["The end lies under 0.05 eV below the top, on the band or in the single points, so the guest may fall straight back."]}}, {"hop": 3, "cell": 3, "between_sites_of": "Ti", "barrier_eV": {"r²SCAN": 1.24, "PBEsol": 1.28, "RPBE": 1.19}, "end_over_start_eV": {"r²SCAN": 0.91, "RPBE": 0.82}, "substitution_energy_eV": {"r²SCAN": 1.86, "PBEsol": 1.82, "RPBE": 1.73}, "binding_to_the_vacancy_eV": {"r²SCAN": 0.19, "PBEsol": 0.23, "RPBE": 0.19}, "activation_over_the_host's_own_atom_eV": {"r²SCAN": -0.46, "PBEsol": -0.46, "RPBE": -0.45}, "barrier_of_the_host's_own_atom_eV": {"r²SCAN": 1.51, "PBEsol": 1.51, "RPBE": 1.46}, "vacancy's_formation_energy_with_no_guest_eV": {"r²SCAN": 3.97, "PBEsol": 4.35, "RPBE": 3.72}, "log10_of_the_hop's_rate_per_s": {"100 °C": {"r²SCAN": -3.9, "PBEsol": -4.4, "RPBE": -3.2, "spread": 1.2}, "400 °C": {"r²SCAN": 3.9, "PBEsol": 3.5, "RPBE": 4.2, "spread": 0.7}}, "in_r²SCAN": {"with_no_vacancy": {"distance_from_the_site_Å": 0.2, "neighbours": {"B": {"count": 7, "shortest_Å": 2.22, "mean_Å": 2.28}, "Ti": {"count": 5, "shortest_Å": 2.78, "mean_Å": 2.98}}, "charge_e": 2.22, "volume_Å³": 5.0, "moment_μB": 0.0}, "at_the_start": {"neighbours": {"B": {"count": 7, "shortest_Å": 2.18, "mean_Å": 2.29}, "Ti": {"count": 4, "shortest_Å": 2.84, "mean_Å": 3.01}}, "charge_e": 2.22, "volume_Å³": 5.1, "moment_μB": 0.0, "atoms_near": "B 1.26 0.85 -1.56; B -2.05 0.71 -0.52; B 0.62 -0.81 2.02; B 1.43 -0.92 -1.54; B 1.44 0.66 1.67; B -1.03 2.01 -0.56; B -2.21 -0.93 -0.19; B 0.01 1.80 -1.91; Ti 1.50 -2.37 0.46; B -2.02 -0.73 -1.95; Ti -0.28 -2.40 -1.66; B -0.94 0.07 2.88; Ti 3.06 0.50 -0.28; Ti -1.56 -2.04 1.85; B -0.61 1.82 2.69; Ti -0.09 0.01 -3.42; Ti -2.95 0.65 1.72; B 1.07 2.24 2.46; B 2.36 0.10 -2.62; B -0.95 3.40 0.47; B -0.66 -3.50 0.29"}, "at_the_top": {"neighbours": {"B": {"count": 6, "shortest_Å": 2.01, "mean_Å": 2.22}, "Ti": {"count": 1, "shortest_Å": 2.81, "mean_Å": 2.81}}, "charge_e": 2.25, "volume_Å³": 5.5, "moment_μB": 0.0, "atoms_near": "B -1.68 0.59 -0.93; B 1.16 -0.96 1.40; B 0.74 -0.67 -1.88; B -0.53 0.28 -2.22; B 0.62 0.76 2.18; B -1.46 1.94 0.14; B -1.09 0.37 2.39; B -2.42 -0.87 -0.94; Ti 2.57 -0.97 -0.59; B 2.23 0.30 1.84; B 0.28 -2.37 1.95; B 1.50 2.19 1.58; B -2.31 1.49 1.59; B -1.37 -1.38 2.58; B 1.04 -2.42 -1.92; Ti -1.36 2.43 -1.99; B 2.47 2.54 0.24"}, "moving_most_across_the_top": "the guest", "at_the_end": {"neighbours": {"B": {"count": 6, "shortest_Å": 2.25, "mean_Å": 2.4}, "Ti": {"count": 4, "shortest_Å": 2.79, "mean_Å": 2.91}}, "charge_e": 2.12, "volume_Å³": 5.6, "moment_μB": 0.0}, "jump_Å": 2.64, "neighbours_left_behind": 8, "other_atoms_that_moved_over_1_Å": [], "band": [[0.0, 0.0], [0.4, 0.32], [1.0, 1.0], [1.5, 1.25], [2.0, 1.14], [2.5, 0.93], [2.6, 0.89], [2.6, 0.84]], "moved_with_spin": false, "rise_in_the_cell's_pressure_from_start_to_top_GPa": 0.61, "estimated_change_at_a_relaxed_volume_eV": {"barrier": 0.01}}}, {"hop": 4, "cell": 3, "between_sites_of": "Ti", "barrier_eV": {"r²SCAN": 0.59, "PBEsol": 0.67, "RPBE": 0.62}, "end_over_start_eV": {"r²SCAN": 0.1, "PBEsol": 0.14, "RPBE": 0.13}, "substitution_energy_eV": {"r²SCAN": 1.95, "PBEsol": 1.88, "RPBE": 1.83}, "binding_to_the_vacancy_eV": {"r²SCAN": -0.03, "PBEsol": -0.03, "RPBE": -0.01}, "activation_over_the_host's_own_atom_eV": {"r²SCAN": -1.54, "PBEsol": -1.55, "RPBE": -1.45}, "barrier_of_the_host's_own_atom_eV": {"r²SCAN": 2.16, "PBEsol": 2.25, "RPBE": 2.08}, "vacancy's_formation_energy_with_no_guest_eV": {"r²SCAN": 3.67, "PBEsol": 3.9, "RPBE": 3.43}, "log10_of_the_hop's_rate_per_s": {"100 °C": {"r²SCAN": 5.0, "PBEsol": 3.8, "RPBE": 4.6, "spread": 1.2}, "400 °C": {"r²SCAN": 8.8, "PBEsol": 8.1, "RPBE": 8.5, "spread": 0.7}}, "in_r²SCAN": {"with_no_vacancy": {"distance_from_the_site_Å": 0.1, "neighbours": {"B": {"count": 8, "shortest_Å": 2.21, "mean_Å": 2.32}, "Ti": {"count": 6, "shortest_Å": 2.76, "mean_Å": 2.92}}, "charge_e": 2.23, "volume_Å³": 4.7, "moment_μB": 0.0}, "at_the_start": {"neighbours": {"B": {"count": 7, "shortest_Å": 2.2, "mean_Å": 2.31}, "Ti": {"count": 5, "shortest_Å": 2.75, "mean_Å": 2.94}}, "charge_e": 2.25, "volume_Å³": 4.9, "moment_μB": 0.0, "atoms_near": "B 1.74 1.35 0.10; B -0.46 -1.00 1.94; B -0.12 -0.14 -2.26; B -1.69 0.37 -1.49; B -0.89 -2.01 0.63; B -1.78 1.62 -0.20; B 0.93 -1.46 -1.79; B 0.52 -2.48 -0.45; Ti 1.71 0.16 2.15; B -2.00 1.39 1.55; Ti 0.17 2.34 -1.71; Ti -1.38 -1.98 -1.63; Ti 2.09 0.47 -2.14; Ti -2.97 -0.64 0.71; B 1.46 3.07 0.21; B -1.67 2.91 1.07; Ti 2.77 -2.11 -0.55"}, "at_the_top": {"neighbours": {"B": {"count": 5, "shortest_Å": 2.08, "mean_Å": 2.27}, "Ti": {"count": 3, "shortest_Å": 2.51, "mean_Å": 2.81}}, "charge_e": 2.05, "volume_Å³": 6.2, "moment_μB": 0.0, "atoms_near": "B -1.99 0.27 0.53; B 1.90 0.13 -0.93; B -1.74 0.44 -1.29; B -0.31 -2.25 0.87; B -1.69 1.83 0.08; Ti 1.91 -1.27 1.03; B 1.58 1.87 -0.88; B 0.99 0.29 2.53; Ti -1.22 -0.89 2.48; Ti 0.27 1.12 -2.78; B -1.53 -0.85 -2.53; B 0.39 2.94 -1.25; B -0.69 3.15 0.08; B -0.77 -3.21 -0.43; Ti -2.82 -1.82 -0.36; B 1.84 1.76 2.23; B 0.02 -1.32 -3.26; B -3.30 -0.20 1.37; B 2.71 1.20 -2.01"}, "moving_most_across_the_top": "the guest", "at_the_end": {"neighbours": {"B": {"count": 7, "shortest_Å": 2.2, "mean_Å": 2.28}, "Ti": {"count": 4, "shortest_Å": 2.73, "mean_Å": 3.0}}, "charge_e": 2.24, "volume_Å³": 5.1, "moment_μB": 0.0}, "jump_Å": 2.72, "neighbours_left_behind": 10, "other_atoms_that_moved_over_1_Å": [], "band": [[0.0, 0.0], [0.5, 0.11], [1.0, 0.44], [1.6, 0.61], [2.0, 0.51], [2.4, 0.29], [2.7, 0.16]], "moved_with_spin": false, "rise_in_the_cell's_pressure_from_start_to_top_GPa": 0.35, "estimated_change_at_a_relaxed_volume_eV": {"barrier": 0.01}}}], "run_times": ["r²SCAN relaxations and elastic bands in our DFT code, for a hop into a vacancy, 4 runs (119 atoms): 24 to 36 s each on one H200.", "searches for lower electronic states, and single points in r²SCAN, PBEsol and RPBE, in our DFT code, 10 runs (119 to 120 atoms): 23 to 116 s each on one H200.", "a search for paths on the learned potential PET-MAD-S 1.6, 4 runs (119 atoms): 518 to 1,080 s each on 4 vCPUs (AMD EPYC).", "r²SCAN relaxations and elastic bands in our DFT code, for a hop into a vacancy, 4 runs (119 atoms): 186 to 1,176 s each on 16 vCPUs (AMD EPYC).", "r²SCAN relaxations in our DFT code, of a guest on the host's site, 4 runs (120 atoms): 45 to 85 s each on 8 vCPUs (AMD EPYC).", "searches for lower electronic states, and single points in r²SCAN, PBEsol and RPBE, in our DFT code, 4 runs (120 atoms): 455 to 870 s each on 16 vCPUs (AMD EPYC).", "r²SCAN relaxation of an element's crystal in our DFT code, 2 runs (1 to 2 atoms): 6 to 12 s each on 8 vCPUs (AMD EPYC).", "PBEsol relaxation of an element's crystal in our DFT code, 2 runs (1 to 2 atoms): 5 to 8 s each on 8 vCPUs (AMD EPYC).", "RPBE relaxation of an element's crystal in our DFT code, 2 runs (1 to 2 atoms): 6 to 8 s each on 8 vCPUs (AMD EPYC).", "searches for lower electronic states, and single points in r²SCAN, PBEsol and RPBE, in our DFT code (120 atoms): 32 s on one H100."]}